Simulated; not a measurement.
{"property": "XPS core-level shifts at a defect", "host": "4H-SiC", "formula": "SiC", "space_group": "P6_3mc", "defect": "Ti on a site of Si next to a vacancy of C", "symbol": "Ti_Si–v_C(+2)", "charge": 2, "series": ["Core-level shifts of Ti in 4H-SiC", "Core-level shifts of the host's atoms around a guest on a site of Si next to a vacancy of C in 4H-SiC"], "method": "Every value is calculated by DFT, and not measured, in the plane-wave PAW program VASP 6.6.1. The cell has 160 sites, on a lattice from r²SCAN in our DFT code, with one mean-value k-point, a cutoff of 410 eV and the PAW files C, Si_GW and Ti_sv. The start is the lowest state of this charge in an earlier search of many sites, shapes and spins, in r²SCAN and HSE06. Its relaxation is in the meta-GGA r²SCAN, as a closed shell. That state's bonds, charges and core levels are used to choose at most three atoms, within 5.5 Å of the defect. On that structure, r²SCAN, the screened hybrid HSE06 and the GGA PBEsol give each one's binding energy as the difference of two total energies (ΔSCF), without and with a whole core hole. Its electron leaves the cell, the valence electrons relax, and the atoms and the other core electrons are held. The hole has no spin, and there is no spin–orbit coupling. Such an energy holds a constant of the PAW file, so only its shift is given, from a reference in the same supercell. Our own code aligns each cell with the perfect one by its far atoms' core levels, and takes out the potential of a charged defect's images, as Kumagai and Oba's point charges (Phys. Rev. B 89, 195205) in the crystal's calculated static permittivity. Bader charges are from critic2, with the smooth valence density summed in the whole density's basins, so they can differ from all-electron ones. The warm-ups start from neutral atoms' density, which in a charged cell draws a harmless warning from VASP's mixer (BRMIX).", "definitions": "A positive shift is to a higher binding energy. It's that between two peaks of one sample, with one Fermi level, in the limit of few defects. A defect that moves the Fermi level also moves all the peaks together, which isn't counted. A charged defect's own potential is counted, with no screening by free carriers or by a nearby defect of the other sign. The initial-state part is from the Kohn–Sham core level in the ground state, and the screening part is the rest, which is negative where the electrons screen the hole better than at the reference. The final state is the one that an SCF with a closed shell reached, and there are no satellites, widths or intensities. Few atoms lie beside a dilute defect, so a shift doesn't show that its peak could be seen. A small v is a vacancy.", "lab_check": "This method missed its lab check, whose mark was a mean miss of 25%. On 36 shifts of a host's atom with one or two known bonds changed, r²SCAN's mean miss was 0.63 eV, or 56% of the measured shifts' mean size (59% in HSE06 and 52% in PBEsol). Of the 34 that were measured at 0.3 eV or more, it gave 33 the right sign and 1 almost no shift, but it gave the smaller shift of Si–H in silicon the wrong sign. All are lines of O, C, Si, Ge or As, so no metal's line was checked, and none was measured at a lone defect in a bulk crystal. They are of the same bond at a surface, at an interface or in a film, where its strain, screening and charge differ. Our shift was too large in 13 of the 14 where our defect was charged (mostly O–H), and too small in 15 of the 22 where it was neutral. On 6 shifts between two forms of a guest, mostly in heavily doped or implanted samples, r²SCAN's mean miss was 2.55 eV (89%), with every sign right. Most of that miss is from two shifts in SiO₂ between forms of opposite charge, which it made about 2.5 times too large.", "known_error": "In our tests in r²SCAN, a cell about twice as large moved 35 shifts at 16 charged defects by a mean 0.02 eV (1.5% of their mean size) and at most 0.08, and 12 shifts at 6 neutral ones by a mean 0.04 eV (6%) and at most 0.15, at a deep defect in silicon. A cutoff of 600 eV with harder PAW files for the light elements moved 20 shifts by a mean 0.01 eV (0.7%). Like atoms' core levels in the perfect cells differ by up to 0.04 eV, and mostly by under 0.01, so a shift of under 0.1 eV means little. Searching 61 defects again, with three times the random moves, found a lower state at 7 of their 183 stable charges (4%).", "notes": ["Any electrons in the empty site are counted in its neighbours' Bader charges, and can be shared out unevenly among like atoms, so only their sum is reliable.", "In our tests on a few gas molecules, the frozen core of this PAW file for Si made Si 2p shifts about 10% larger than all-electron ΔSCF's in PySCF with bonds to F or Cl, and about 20% with bonds to O."], "lines": [{"line": "Ti 2p", "atom": "Ti1", "which": "the defect's own Ti", "neighbours_in_r²SCAN": "3 C at 1.99 to 2.04 Å", "Bader_charge_in_r²SCAN_e": 1.68, "against": "the line of Ti_Si(0) in the same crystal", "shift_eV": {"r²SCAN": 1.33, "HSE06": 1.43, "PBEsol": 1.24}, "agreement_between_methods": "The three methods agree on the sign. They span 0.19 eV, or 14% of their mean size.", "parts_in_r²SCAN_eV": {"initial_state": 1.66, "screening": -0.33}, "alignment_and_images_included_in_r²SCAN_eV": 0.61, "reference_sites_in_r²SCAN": [{"neighbours": "4 C at 2.00 to 2.02 Å", "Bader_charge_e": 1.77}]}, {"line": "C 1s", "atom": "C3", "which": "the C whose bonds the defect changes most, or one of several such, which is on or near a site of its own, 2.0 Å from the nearest part of the defect", "neighbours_in_r²SCAN": "3 Si at 1.88 Å and 1 Ti at 2.00 Å", "Bader_charge_in_r²SCAN_e": -2.43, "against": "the line of C on the same kind of site in the perfect crystal", "shift_eV": {"r²SCAN": 0.43, "HSE06": 0.47, "PBEsol": 0.44}, "shift_from_the_mean_line_of_all_its_sites_eV": {"r²SCAN": 0.41, "HSE06": 0.45, "PBEsol": 0.41}, "agreement_between_methods": "The three methods agree on the sign. They span 0.04 eV, or 9% of their mean size.", "parts_in_r²SCAN_eV": {"initial_state": 0.69, "screening": -0.26}, "alignment_and_images_included_in_r²SCAN_eV": 0.61, "reference_sites_in_r²SCAN": [{"is_this_atom's": true, "share": 0.5, "neighbours": "4 Si at 1.88 to 1.90 Å", "Bader_charge_e": -2.73, "shift_from_the_mean_eV": -0.03}, {"share": 0.5, "neighbours": "4 Si at 1.89 Å", "Bader_charge_e": -2.73, "shift_from_the_mean_eV": 0.03}]}, {"line": "Si 2p", "atom": "Si6", "which": "the Si whose bonds the defect changes most, or one of several such, which is on or near a site of its own, 2.0 Å from the nearest part of the defect", "neighbours_in_r²SCAN": "3 C at 1.84 to 1.86 Å", "Bader_charge_in_r²SCAN_e": 2.14, "against": "the line of Si on the same kind of site in the perfect crystal", "shift_eV": {"r²SCAN": 0.89, "HSE06": 1.04, "PBEsol": 0.87}, "shift_from_the_mean_line_of_all_its_sites_eV": {"r²SCAN": 0.91, "HSE06": 1.05, "PBEsol": 0.89}, "agreement_between_methods": "The three methods agree on the sign. They span 0.17 eV, or 18% of their mean size.", "parts_in_r²SCAN_eV": {"initial_state": 1.34, "screening": -0.45}, "alignment_and_images_included_in_r²SCAN_eV": 0.61, "reference_sites_in_r²SCAN": [{"share": 0.5, "neighbours": "4 C at 1.88 to 1.89 Å", "Bader_charge_e": 2.74, "shift_from_the_mean_eV": -0.02}, {"is_this_atom's": true, "share": 0.5, "neighbours": "4 C at 1.89 to 1.90 Å", "Bader_charge_e": 2.73, "shift_from_the_mean_eV": 0.02}]}], "structure_in_r²SCAN": {"shape": "One Ti lies on a 4-fold site of Si, with 3 C at 1.99 to 2.04 Å. A 4-fold site of C is empty, 1.69 Å from the Ti. The empty site of C is of kind 1 of 2, which has 4 Si at 1.88 to 1.90 Å in the perfect crystal. The site of Si that holds Ti is of kind 1 of 2, which has 4 C at 1.88 to 1.89 Å in the perfect crystal.", "largest_force_eV_per_Å": 0.03, "triplet_above_the_closed_shell_at_this_structure_and_k_point_eV": 1.43, "nearest_and_most_shifted_atoms": {"columns": "atom, x, y and z (Å from the defect's middle), Bader charge (e), and initial-state shift (eV; C 1s, Si 2p and Ti 2p) from its own site in the perfect crystal, or for one of the defect's own atoms from its reference", "rows": ["Ti1 0.003 0.807 0.242 +1.68 +1.66", "C2 1.592 1.905 -0.259 -2.43 +0.66", "C3 -1.592 1.901 -0.257 -2.43 +0.69", "Si4 1.626 -1.775 0.408 +2.16 +1.38", "Si5 -1.633 -1.778 0.409 +2.17 +1.39", "Si6 -0.003 -0.852 -2.259 +2.14 +1.34", "C7 -0.003 0.970 2.273 -2.46 +0.60", "C8 -0.002 0.958 -2.699 -2.68 +1.36", "Si9 1.568 1.878 -2.138 +2.74 +0.75", "Si10 -1.570 1.876 -2.138 +2.74 +0.76", "C11 -3.058 -0.797 -0.251 -2.69 +1.13", "C12 3.054 -0.792 -0.251 -2.68 +1.15", "C13 1.518 -1.688 2.260 -2.69 +1.07", "C14 -1.524 -1.689 2.260 -2.70 +1.06", "C15 1.524 -3.485 -0.255 -2.71 +0.98", "C16 -1.528 -3.488 -0.254 -2.71 +0.98"]}, "references": {"Ti_Si(0)": "One Ti lies on a 4-fold site of Si, with 4 C at 2.00 to 2.02 Å. The site of Si that holds Ti is of kind 1 of 2, which has 4 C at 1.88 to 1.89 Å in the perfect crystal."}, "primitive_cell_Å": ["3.0779 0.0000 0.0000", "-1.5390 2.6655 0.0000", "0.0000 0.0000 10.0772"], "supercell_matrix": [[0, 4, 0], [2, -1, -1], [-5, -2, 0]], "nearest_image_Å": 12.3}, "run_times": ["r²SCAN relaxation in VASP, with core levels and a triplet's single point, 2 runs (159 to 160 atoms): 411 to 463 s each on 16 vCPUs (AMD EPYC).", "r²SCAN relaxation of the perfect cell in VASP, with core levels and Bader charges (160 atoms): 369 s on 16 vCPUs (AMD EPYC).", "r²SCAN single point in VASP, and its Bader charges in critic2, 3 runs (159 to 160 atoms): 228 to 332 s each on 16 vCPUs (AMD EPYC).", "r²SCAN single points without a core hole and with each, in VASP, from a semilocal warm-up, 4 runs (159 to 160 atoms): 379 to 1,416 s each on 16 vCPUs (AMD EPYC, Intel Xeon).", "HSE06 single point without a core hole, in VASP, from a semilocal warm-up, 3 runs (159 to 160 atoms): 464 to 651 s each on 16 vCPUs (AMD EPYC, Intel Xeon).", "HSE06 single point with a core hole, in VASP, from a semilocal warm-up, 8 runs (159 to 160 atoms): 397 to 3,646 s each on 16 vCPUs (AMD EPYC, Intel Xeon).", "PBEsol single points without a core hole and with each, in VASP, from a semilocal warm-up, 4 runs (159 to 160 atoms): 191 to 448 s each on 16 vCPUs (AMD EPYC, Intel Xeon).", "PBEsol single point without a core hole, in VASP, from a semilocal warm-up (160 atoms): 72 s on 16 vCPUs (AMD EPYC)."]}